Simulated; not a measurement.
{"formula": "Hf2CoNi", "space_group": "P4/mmm", "property": "electric field gradients and quadrupole couplings", "method": {"name": "r²SCAN", "program": "our DFT code", "known_error": "In our tests on 74 crystals, none a known magnet or with a U, 83 quadrupole couplings lay typically 10% from the measured ones, but small ones can be far off, and in four salts with nearly degenerate d orbitals Fe's Mössbauer splittings were mostly 1.6 to 3 times too large."}, "notes": ["The gradients are for atoms at rest. Vzz is the tensor's principal value of largest size. A coupling is the size of eQVzz/h, for the isotope's tabulated quadrupole moment Q (Stone, IAEA, INDC(NDS)-0833, 2021).", "Spin–orbit coupling is left out, which can move the gradients at and beside Hf. In our tests it moved some heavy elements' by next to nothing, and Bi's in Bi₂Se₃ by over half.", "The gradient at Ni is less sure than the known error says. In our repeats of gradients over 0.3 × 10²¹ V/m² that passed our other checks, our DFT code's and VASP's sizes differed by over a quarter at 17 of 48 sites of Ni and 12 of 44 of Ir, against 4% of all others.", "The remaining notes are on the crystal's structure and ground state.", "r²SCAN puts the magnetic metals Cr, Fe and Co too low in energy beside many of their compounds, so one that has been made can seem unstable, most of all where that element is among its competing phases.", "r²SCAN can give a metal moments that are too large, or that the real one lacks, and can choose the wrong order."], "caution": "Some of these results are doubtful; see the notes after them.", "structure": {"cell": {"a": 4.48, "c": 3.16}, "sites": [["Hf", "2e", 0, 0.5, 0.5], ["Co", "1a", 0, 0, 0], ["Ni", "1c", 0.5, 0.5, 0]], "relaxed_in": "r²SCAN", "starting_structure": "a calculated one from the Alexandria database"}, "values": {"sites": {"Hf": {"Vzz_1e21_V_per_m2": 1.23, "asymmetry": 0.22, "isotope": "177Hf", "quadrupole_coupling_size_MHz": 100, "highest_NQR_line_MHz": 21.4}, "Co": {"Vzz_1e21_V_per_m2": -1.03, "asymmetry": 0.21, "Vzz_axis": "along c", "isotope": "59Co", "quadrupole_coupling_size_MHz": 10.5, "highest_NQR_line_MHz": 2.24}, "Ni": {"Vzz_1e21_V_per_m2": -0.48, "asymmetry": 0.74, "isotope": "61Ni", "quadrupole_coupling_size_MHz": 1.87, "highest_NQR_line_MHz": 1.01}}}, "ground_state": {"method": "r²SCAN", "program": "our DFT code", "energy_above_hull_meV_per_atom": 76, "magnetic_order": "antiferromagnetic"}, "notes_on_the_results": {"notes": ["By Löwdin's projections, Co's d orbitals hold 7.77 electrons, and dxy + dx²−y² − (dxz + dyz)/2 − dz² is +0.01, with z along the axis of Vzz. These counts move charge from anions to cations, so they compare only between sites with like neighbours, and to about 0.03 electron. A positive imbalance makes Vzz more positive, but uneven p orbitals, which aren't counted, often outweigh it.", "At Hf and Ni, a coarser mesh of k-points may change the gradient by up to a quarter, or by 0.04 × 10²¹ V/m² where it is small.", "The gradients are those of the magnetic state, whose order, uneven filling of the orbitals or slight distortion can give a site a gradient or an asymmetry that the structure's symmetry forbids. Where it makes a site's atoms differ, the largest is given. Vzz runs from −1.16 to +1.23 at Hf. An NQR line leaves out the hyperfine field of that order, which would split it.", "The remaining notes are on the crystal's structure and ground state.", "Another structure of this formula, one built by analogy with a form of Zr₂CoNi, in space group Amm2, lies 11 meV per atom below the crystal."]}, "run_times": {"this_property": ["Our DFT code, r²SCAN single point with electric field gradients, 2 runs (8 atoms, spin-polarised): 24 s (1,400 k-points) and 45 s (3,136 k-points) on 16 vCPUs (AMD EPYC).", "Our DFT code, r²SCAN single point (8 atoms, 1,664 k-points, spin-polarised): 3.9 min on 16 vCPUs (Intel Xeon).", "Together these used 80 vCPU-minutes."]}}